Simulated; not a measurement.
{"property": "capture of carriers at a defect's level", "host": "Hf₀.₅Zr₀.₅O₂ in hafnia's polar orthorhombic form, with Hf and Zr in alternate (001) planes", "formula": "HfZrO4", "space_group": "Pc", "defect": "Si on a site of Hf next to a vacancy of O", "symbol": "Si_Hf–v_O", "level": "(+2/+1)", "lies_on": "site 2 of O's 4 kinds (2 Hf and 1 Zr at a mean 2.11 Å in the crystal)", "series": ["Capture at the levels of Si_Hf–v_O in Hf₀.₅Zr₀.₅O₂ in hafnia's polar orthorhombic form, with Hf and Zr in alternate (001) planes", "Capture at the (+2/+1) level of Si_Hf in Hf₀.₅Zr₀.₅O₂ in hafnia's polar orthorhombic form, with Hf and Zr in alternate (001) planes, alone and with a neighbouring defect", "Capture at the (+2/+1) level of v_O in Hf₀.₅Zr₀.₅O₂ in hafnia's polar orthorhombic form, with Hf and Zr in alternate (001) planes, alone and with a neighbouring defect"], "method": "Every value is calculated by DFT, and not measured, in our plane-wave PAW DFT code. Each is under its method's name: the screened hybrid HSE06; DD-r²SCAN, which is r²SCAN with a share of 1/ε∞ = 0.205 of unscreened exact exchange; the middle-range hybrid HISS; or plain r²SCAN, whose gap is too narrow. The cell has 144 sites, on r²SCAN's lattice, with one mean-value k-point and smooth cutoffs centred on 510 eV (HSE06 and HISS) and 540 eV (DD-r²SCAN and r²SCAN). Each charge's start came from a search of many sites, shapes and spins in r²SCAN and HSE06, on an earlier build. HSE06 relaxed those starts. To find two states that a downhill path joins, one charge's structure is then given the other charge and relaxed. Each method relaxed both states at those spins, and followed each along the line through the minima, with closed shells kept unpolarised. Lower electronic states were searched for at both minima's structures, and not at the other points. The points take a looser SCF tolerance than the default, which moved a test's energy by under 0.2 meV. Where the carrier leaves its orbital on the defect, the difference of the two curves is extended as a straight line. Levels have Kumagai and Oba's correction (Phys. Rev. B 89, 195205), and count from that method's own band edges. The ions beyond the cell are added, as a second vibration that a point charge displaces, to the relaxation energies, Huang–Rhys factors, light, barriers and cross-sections. Cross-sections follow Alkauskas, Yan and Van de Walle (Phys. Rev. B 90, 075202), on each method's anharmonic curves. All take HSE06's electron–phonon coupling with the bands within 26 meV of the edge, uncorrected for the cell's charge, and a point charge's Sommerfeld factor at HSE06's harmonic mean mass. That analysis is by our own code. There is no spin–orbit coupling, dispersion term, vibrational entropy or narrowing of the gap by vibrations.", "lab_check": {"result": "This kind missed most of the marks that were set before it was compared with measurements. Only its levels passed. The figures are HSE06's, mostly for Si, Ge and GaN, and no gate oxide or silicon nitride was checked.", "levels": "Passed in HSE06 and DD-r²SCAN, and missed in the other two. 55 of 57 were found, and missed by 0.13 eV on average (10% of the gap), and by up to 0.67. DD-r²SCAN's missed by 0.13, HISS's by 0.18 and r²SCAN's by 0.28. Differences within a host missed by 0.14 eV, which is 90% of their mean size, though those over 0.2 eV had the right sign in 93% of pairs. The only three in oxides (Ga₂O₃ and ZnO) were all about 0.4 eV too shallow (34 to 71% of their depth). HSE06's gaps of GaN and AlN are 8% too narrow, and the other hybrids' 5 to 16% too wide. Oxides' gaps may be further off.", "relaxation_energies": "Missed. 20 were too large by 0.17 eV on average (53% of the measured mean), as an offset and not a factor, and the other hybrids' were larger still. In GaN about 0.07 eV of that comes from how the measured ones are defined. Changes within a host were good to 28%, and those over 0.1 eV had the right sign in 96% of pairs. Ten phonon energies were 37% too low, largely as they leave out the ions beyond the cell.", "light": "Missed. All 16 energies were too low, by 0.45 eV on average (17%; DD-r²SCAN's missed by 12% and HISS's by 11%) and by up to 1.3 in ZnO, though changes over 0.2 eV within a host all had the right sign. Ten widths in GaN were within 11% on average, but their order was unreliable.", "cross_sections": "Missed badly. 30 of 44 got a value. The 16 that release under three times their relaxation energy were off by a median factor of 10, and by up to 10⁵. The other 14 were off by a median factor of about 6,000, and by up to 10¹⁰ or more, nearly all too low, as were all 7 at attractive centres.", "barriers": "Missed. The cross-sections' own had a value for only 11, which missed by 0.02 eV on average, or as much as their size. Of the 16 classical barriers on the curves, 8 were under 0.1 eV, and the rest were 0.12 to 2.3 eV. So a high barrier or a small cross-section here doesn't show that the real capture is slow."}, "known_error": "A random sample, of 69 levels of 25 defects, was repeated in HSE06 in a cell about twice as large, at one k-point. In gaps over 2 eV the levels moved by 0.3% of the gap on average, the relaxation energies by 1.5% of their mean and the barriers by 5% of theirs. In narrower gaps those were 1.3%, 7% and 27%, the last mostly in a few cases. Cross-sections typically moved under twofold, but at worst by over 10⁵ (in Ge). By the later, fuller set of those repeats, about one in nine distances between the minima, and one in seven Huang–Rhys factors, moved by 10% or more. Searching 26 crossings in all coordinates changed their barriers by about 20% of their mean, and lowered 5 by over 0.1 eV. In a small cell, VASP's HSE06 repeated 172 sums of the two relaxation energies to 0.3% of their mean in the wider gaps, and to 0.5% in the narrower. In one more it ended in another electronic state, and was 55% higher. A barrier that rests on an extended curve is rough. Searching 61 defects again, with three times the random moves, found a lower state at 7 of their 183 stable charges (4%).", "definitions": "Q is the mass-weighted distance along the straight line from the higher charge's minimum (x = 0) to the lower's (x = 1). A charge's relaxation energy is its energy at the other's structure above its own minimum. Its phonon energy is from the cell's curvature along Q about that minimum, and its Huang–Rhys factor counts the phonons in its relaxation. A barrier on the curves is the least classical energy at which the two states meet, with the carrier at its band's edge. Tunnelling or a crossing off the line can make a real activation energy far lower, and a repulsive centre's field adds to it. Marcus's is (released − λ)²/4λ, for the mean relaxation energy λ, where the two are within twofold. A capture is inverted if it releases more than the final charge's relaxation energy. Light's energies are vertical ones, between the level and that band's edge. They're given where they lie in the gap and both charges keep the carrier on the defect, and don't show that it glows. A width is at half height, for a Gaussian. It takes one vibration along the line for all those in the cell, and so is narrower than they would give wherever soft and stiff ones both take part. A cross-section is for direct capture by many phonons alone, into one final structure, and is the coefficient over √(3kT/m), with the density-of-states mass. It leaves out capture through excited or hydrogen-like states, other vibrations, Auger capture and light, so a real one can be far larger. The carrier is taken to be in its band, though many oxides trap holes by themselves. A host's atom between the sites, with an empty site beside it, has sometimes just swung aside by about 1 Å, with its bonds whole. A small v is a vacancy.", "notes_with_values_in_HSE06_unless_they_name_another_method": ["In this host HSE06 traps a hole with no defect, about 0.35 eV from its band's edge. So a defect binds one only by as much as its level is deeper than that.", "Some of these results are doubtful; see the notes after them."], "band_gap_eV": {"HSE06": 5.62, "DD-r²SCAN": 6.33, "HISS": 6.49, "r²SCAN": 4.47}, "level_above_valence_band_eV": {"HSE06": 4.21, "DD-r²SCAN": 4.53, "HISS": 4.84, "r²SCAN": 3.38}, "distance_between_the_minima_u½Å": {"HSE06": 3.69, "DD-r²SCAN": 3.68, "HISS": 3.75, "r²SCAN": 3.47}, "longest_move_of_an_atom_Å": {"HSE06": 0.29, "DD-r²SCAN": 0.27, "HISS": 0.3, "r²SCAN": 0.22}, "part_of_each_relaxation_energy_from_ions_beyond_the_cell_eV": 0.29, "states": [{"charge": 2, "net_spin_μB": 0, "structure_in_HSE06": "One Si lies 0.30 Å from a 7-fold site of Hf, with 4 O at 1.66 to 1.70 Å. A 3-fold site of O is empty, 2.23 Å from the Si. Of the host's other atoms, these have drawn apart: O–Zr from 2.13 to 2.79 Å.", "relaxation_energy_eV": {"HSE06": 1.25, "DD-r²SCAN": 1.3, "HISS": 1.36, "r²SCAN": 1.17}, "phonon_energy_meV": {"HSE06": 25, "DD-r²SCAN": 25, "HISS": 26, "r²SCAN": 25}, "Huang_Rhys_factor": {"HSE06": 43.0, "DD-r²SCAN": 43.0, "HISS": 45.0, "r²SCAN": 39.0}}, {"charge": 1, "net_spin_μB": 1, "structure_in_HSE06": "One Si lies on a 7-fold site of Hf, with 4 O at 1.67 to 1.70 Å. A 3-fold site of O is empty, 2.26 Å from the Si.", "relaxation_is_a_rough_one_from_an_extended_curve_in": "r²SCAN", "relaxation_energy_eV": {"HSE06": 1.16, "DD-r²SCAN": 1.23, "HISS": 1.31, "r²SCAN": 1.06}, "phonon_energy_meV": {"HSE06": 26, "DD-r²SCAN": 26, "HISS": 27, "r²SCAN": 25}, "Huang_Rhys_factor": {"HSE06": 38.0, "DD-r²SCAN": 40.0, "HISS": 42.0, "r²SCAN": 34.0}}], "electron_capture": {"reaction": "Si_Hf–v_O(+2) + e⁻ → Si_Hf–v_O(+1)", "centre": "attractive", "energy_released_eV": {"HSE06": 1.41, "DD-r²SCAN": 1.8, "HISS": 1.65, "r²SCAN": 1.09}, "barrier_rests_on_an_extended_curve_in": "HSE06, DD-r²SCAN, HISS and r²SCAN", "barrier_on_the_curves_eV": {"HSE06": 0.02, "DD-r²SCAN": 0.08, "HISS": 0.03, "r²SCAN": 0.0}, "Marcus's_barrier_eV": {"HSE06": 0.01, "DD-r²SCAN": 0.06, "HISS": 0.02, "r²SCAN": 0.0}, "emitted_light_eV": {"HSE06": 0.24, "DD-r²SCAN": 0.56, "HISS": 0.35}, "absorbed_light_that_frees_the_carrier_eV": {"HSE06": 2.66, "DD-r²SCAN": 3.09, "HISS": 3.01, "r²SCAN": 2.26}, "doubts_on_the_cross_section": "A value over 2.4e-14 cm² passes what s-wave scattering allows at 300 K, so it only shows that the capture is very fast.", "direct_multiphonon_cross_section_at_300_K_cm²": {"HSE06": 4e-13, "DD-r²SCAN": 7e-14, "HISS": 2.8e-13, "r²SCAN": 5.3e-13}, "its_range_among_the_hybrids_in_decades": 0.8, "in_HSE06": {"coupling_eV_per_u½Å": 0.028, "coupling_taken_at": "Si_Hf–v_O(+1)", "Sommerfeld_factor_at_300_K": 18.0, "coefficient_at_300_K_cm³_per_s": 3.5e-06, "cross_section_cm²": {"150 K": 7.3e-13, "450 K": 2.8e-13}, "its_activation_energy_near_300_K_eV": -0.02}}, "hole_capture": {"reaction": "Si_Hf–v_O(+1) + h⁺ → Si_Hf–v_O(+2)", "centre": "repulsive", "energy_released_eV": {"HSE06": 4.21, "DD-r²SCAN": 4.53, "HISS": 4.84, "r²SCAN": 3.38}, "barrier_on_the_curves_eV": {"DD-r²SCAN": "over 2.5", "HISS": "over 2.5"}, "Marcus's_barrier_eV": {"HSE06": 1.87, "DD-r²SCAN": 2.11, "HISS": 2.31, "r²SCAN": 1.14}, "emitted_light_eV": {"HSE06": 2.96, "DD-r²SCAN": 3.24, "HISS": 3.48, "r²SCAN": 2.2}, "its_width_at_0_K_eV": {"HSE06": 0.51, "DD-r²SCAN": 0.51, "HISS": 0.52, "r²SCAN": 0.5}, "absorbed_light_that_frees_the_carrier_eV": {"HSE06": 5.38, "DD-r²SCAN": 5.77, "HISS": 6.15}, "doubts_on_the_cross_section": "In HSE06 the capture releases over three times its relaxation energy, where one vibration gives far too little, and other routes usually take over.", "direct_multiphonon_cross_section_at_300_K_cm²": {"HSE06": "under 1e-24", "DD-r²SCAN": "under 1e-24", "HISS": "under 1e-24", "r²SCAN": "under 1e-24"}, "in_HSE06": {"coupling_eV_per_u½Å": 0.0066, "coupling_taken_at": "Si_Hf–v_O(+2)", "Sommerfeld_factor_at_300_K": 0.016}}, "agreement_between_methods": {"the_level_lies": {"in the gap's upper half": "HSE06, DD-r²SCAN, HISS and r²SCAN"}, "the_lower_barrier_on_the_curves_is": {"the electron's": "HSE06, DD-r²SCAN, HISS and r²SCAN"}, "the_electron's_capture_is": {"inverted": "HSE06, DD-r²SCAN, HISS and r²SCAN"}, "the_hole's_capture_is": {"inverted": "HSE06, DD-r²SCAN, HISS and r²SCAN"}, "range_of_λ_among_the_hybrids_as_percent_of_its_mean": 10}, "atoms_in_HSE06": {"orbital_that_takes_the_carrier": "By Löwdin's projections at x = 0.5 and one k-point, which can make like atoms differ, it has 40% on Zr1 (mostly d), 26% on Hf1 (mostly d) and 5% on Zr2 (mostly d), and 3% on the half of the atoms that is furthest from the defect.", "bonds_and_near_distances_that_change_most_Å_from_+2_to_+1": ["O2–Zr3 2.795 → 2.418", "Zr1–Hf1 3.961 → 3.678", "Zr1–O10 2.197 → 2.330", "O9–Hf1 2.041 → 2.164", "Zr1–Si1 3.699 → 3.607", "Zr1–O2 2.224 → 2.306", "Zr3–O11 2.094 → 2.174", "Zr4–O5 2.246 → 2.168", "Hf1–Si1 3.914 → 3.843"], "shortest_distances_between_a_vacancy's_neighbours_Å": ["Zr–Si 3.70 → 3.61 (3.43 in the perfect crystal)", "Zr–Hf 3.96 → 3.68 (3.72 in the perfect crystal)", "Hf–Si 3.91 → 3.84 (3.77 in the perfect crystal)"], "columns": "atom | place at x = 0, in Å from the defect's middle | move to x = 1, in Å | moments at x = 0 and 1, in μB | Bader charges likewise", "nearest_atoms": ["Si1 | -0.94 -0.41 0.43 | -0.02 -0.05 -0.02 | 0.00 0.03 | 3.28 3.28", "O1 | -1.66 0.85 -0.39 | 0.00 -0.03 -0.01 | 0.00 0.01 | -1.56 -1.57", "O2 | 0.12 -1.10 -0.66 | -0.17 -0.22 -0.06 | 0.00 0.03 | -1.58 -1.58", "O3 | -0.17 0.42 1.68 | -0.02 -0.04 -0.02 | 0.00 0.01 | -1.56 -1.57", "O4 | -1.96 -1.46 1.29 | -0.03 -0.01 0.01 | 0.00 0.00 | -1.55 -1.55", "Zr1 | 1.54 -0.61 -2.30 | -0.03 0.10 0.09 | 0.00 0.36 | 2.73 2.43", "Hf1 | 1.92 2.26 0.40 | -0.07 -0.11 -0.10 | 0.00 0.28 | 2.74 2.53", "O5 | 3.25 0.93 -0.54 | 0.20 0.07 0.01 | 0.00 0.04 | -1.41 -1.41", "O6 | 0.58 -2.11 1.71 | 0.00 0.00 -0.01 | 0.00 0.00 | -1.34 -1.35", "O7 | 0.31 2.92 -0.91 | -0.05 0.12 -0.02 | 0.00 0.02 | -1.40 -1.41", "O8 | -2.57 -1.78 -1.14 | -0.06 -0.02 0.00 | 0.00 0.00 | -1.33 -1.32", "Zr2 | -1.11 2.07 -2.27 | 0.02 -0.01 0.02 | 0.00 0.05 | 2.75 2.74", "Zr3 | -1.22 -2.98 -2.24 | 0.05 0.07 0.07 | 0.00 0.01 | 2.74 2.75", "Zr4 | 4.11 2.08 -2.27 | 0.02 0.01 -0.01 | 0.00 0.01 | 2.75 2.75", "O9 | 3.11 3.46 1.54 | -0.02 -0.03 -0.02 | 0.00 0.01 | -1.36 -1.38", "O10 | 3.07 -1.60 -3.52 | 0.04 0.00 0.01 | 0.00 0.01 | -1.38 -1.38", "O11 | -2.86 -3.99 -3.04 | 0.02 0.01 0.02 | 0.00 0.00 | -1.35 -1.35"]}, "curves_in_HSE06": {"columns": "x | Q in u½Å | the cell's energy in eV above its own minimum, of Si_Hf–v_O(+2) | of Si_Hf–v_O(+1). Brackets mark a point that the curve leaves out, as one charge's electrons are changing their state there or before it, and a dash one that wasn't obtained.", "points": ["-1.55 | -5.71 | 2.614 | –", "-1.15 | -4.26 | 1.412 | –", "-0.77 | -2.83 | 0.609 | –", "-0.38 | -1.40 | 0.145 | (1.269)", "0.00 | 0.00 | 0.000 | 0.878", "0.25 | 0.92 | 0.061 | 0.528", "0.50 | 1.84 | 0.243 | 0.246", "0.75 | 2.76 | 0.544 | 0.064", "1.00 | 3.69 | 0.966 | 0.000", "1.37 | 5.06 | 1.834 | 0.157", "1.72 | 6.35 | 2.928 | 0.623", "2.06 | 7.58 | 4.297 | 1.431", "2.38 | 8.79 | 6.002 | 2.644"]}, "host_crystal": {"primitive_cell_Å": ["0.0000 5.0511 0.0000", "-0.0077 0.0000 5.0781", "5.2654 0.0000 -0.0080"], "supercell_matrix": [[-2, 1, -1], [1, -2, -1], [-1, -2, 1]], "nearest_image_Å": 12.5, "means_over_directions_in_r²SCAN": {"optical_permittivity": 4.88, "static_permittivity": 23.6, "mean_longitudinal_optical_phonon_meV": 83}, "masses_of_one_band_and_valley_in_HSE06": {"electron": {"density_of_states": 1.8, "harmonic_mean": 1.8}, "hole": {"density_of_states": 2.5, "harmonic_mean": 1.7}}}, "notes_on_the_results": {"notes_with_values_in_HSE06_unless_they_name_another_method": ["Si_Hf–v_O(+1) is never the lowest charge (a negative U), by at least 0.07 eV: +2 and 0 are equal at 4.14 eV from the valence band's edge, though their lowest states and its own aren't all on one kind of site."]}, "run_times": ["HSE06 relaxation and search for lower electronic states in our DFT code, 3 runs (143 atoms): 27 to 31 s each on one H100.", "HSE06 in our DFT code: both charges' relaxations, the points of both curves, and the searches for lower electronic states (143 atoms): 193 s on one H100.", "HSE06 relaxation of the perfect supercell, and band edges in the primitive cell, in our DFT code (144 atoms): 24 s on one H200.", "HSE06 electron–phonon couplings with the band edges in our DFT code (143 atoms): 134 s on one H100.", "DD-r²SCAN in our DFT code: both charges' relaxations, the points of both curves, and the searches for lower electronic states (143 atoms): 224 s on one H100.", "DD-r²SCAN relaxation of the perfect supercell, and band edges in the primitive cell, in our DFT code (144 atoms): 24 s on one H200.", "HISS in our DFT code: both charges' relaxations, the points of both curves, and the searches for lower electronic states (143 atoms): 283 s on one H100.", "HISS relaxation of the perfect supercell, and band edges in the primitive cell, in our DFT code (144 atoms): 34 s on one H200.", "r²SCAN in our DFT code: both charges' relaxations, the points of both curves, and the searches for lower electronic states (143 atoms): 968 s on 32 vCPUs (AMD EPYC 9755).", "r²SCAN relaxation of the perfect supercell, and band edges in the primitive cell, in our DFT code (144 atoms): 17 s on 32 vCPUs (AMD EPYC)."]}